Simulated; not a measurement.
{"material": "amorphous La₆₄Al₂₇Zr₉ oxide", "family": "amorphous high-κ oxides", "design": {"base": "La", "second": "Zr", "second_percent": 9, "third": "Al", "third_percent": 27, "fourth": null, "fourth_percent": 0, "nitrogen": 0}, "nominal_atomic_percent": {"Al": 10.61, "La": 25.15, "O": 60.71, "Zr": 3.54}, "method": "The learned potential PET-MAD-S 1.6 cooled 6 melts of about 99 atoms (starting temperature 3700 to 4400 K) at 81 to 96 K/ps, with its pressure corrected to DFT's, to 45% of their starting temperature, and then to 300 K in a few ps. r²SCAN+rVV10 then relaxed each glass's atoms and volume at 0 K. Springs kept the hot anions from pairing. So fast a quench leaves more disorder than a real glass has, and the composition may really crystallise or unmix. VASP then calculated the cells in r²SCAN+rVV10 at one k-point, without spin. A cell counts as relaxed if no force is over 0.15 eV/Å. A learned potential proposes how the ions follow a strain or a field, and directions in which it slides are pinned. That can leave one cell's modulus a fifth too high. The moduli are Voigt's averages, an upper bound. Neighbours are counted within 1.32 times the cation's usual distance to its three nearest anions, and their means are over the cations. The mean bond length averages each kind of bond's median. The formation energy is from the elements' crystals and molecules, whose runs had their own cutoff and k-meshes, with no correction. The electrons' responses are plain r²SCAN's. The spectrum is of independent electrons on a finer mesh, with the empty bands raised by HSE06's shift. Tauc's line is fitted where α is 30,000 to 200,000 per cm, and no gap is given where it ends well below the cells' lowest transitions. The index is at 633 nm, from ε∞ in a finite field, with that spectrum's dispersion.", "check_against_measurements": {"summary": "Against measurements on dense films and bulk glasses of oxides and oxynitrides, this method's mean error, and its root-mean-square error in a change, were: density 1% low and 5% (45 cases); Young's modulus 18% low and 21% (29 cases); index 1% high and 3% (34 cases); dielectric constant κ 3% low and 37% (76 cases); Tauc gap 13% low and 23% (31 cases, and 1 with no value). Over amorphous materials of all sorts, they were 1% high and 2% for 50 bond lengths, and 1% high and 13% for 53 coordination numbers. No formation energy or thermal conductivity was compared.", "properties": {"density": {"bar": "met", "least_change_taken_as_resolved": "12%"}, "Young's modulus": {"bar": "missed, with an error in a change of 21% (23% among films), against a bar of 11% and 64% for predicting no change", "least_change_taken_as_resolved": "26%"}, "refractive index": {"bar": "missed, with an error in a change of 4.1% among films, against a bar of 3.5% and 19% for predicting no change", "least_change_taken_as_resolved": "7%"}, "dielectric constant κ": {"bar": "missed, with an error in a change of 37% (45% among films), against a bar of 15% and 90% for predicting no change", "least_change_taken_as_resolved": "57%"}, "Tauc gap": {"bar": "missed, with an error in a change of 23%, against a bar of 9% and 39% for predicting no change", "least_change_taken_as_resolved": "26%"}, "mean bond length": {"bar": "missed, with an error in a change of 2.7% among films, against a bar of 2% and 22% for predicting no change", "least_change_taken_as_resolved": "4%"}, "mean coordination number": {"bar": "missed, with an error in a change of 13% (15% among films), against a bar of 10% and 69% for predicting no change", "least_change_taken_as_resolved": "17%"}}}, "known_limit": "In the comparison with measurements, five of nine films with much La or Zr had a calculated κ of 1.6 to 1.8 times the measured one, though two of LaLuO₃ had a third too little. So a rise in κ that comes from adding either may not be real.", "density_g_per_cm3": {"mean": 5.527, "standard_error": 0.031, "cells": 6}, "youngs_modulus_gpa": {"mean": 89.623, "standard_error": 2.265, "cells": 6}, "refractive_index": {"mean": 1.986, "standard_error": 0.008, "cells": 4}, "static_dielectric_constant": {"mean": 20.233, "standard_error": 0.616, "cells": 4}, "tauc_gap_ev": {"mean": 5.373, "standard_error": 0.046, "cells": 4}, "mean_coordination": {"mean": 5.944, "standard_error": 0.052, "cells": 6}, "mean_bond_length_angstrom": {"mean": 2.312, "standard_error": 0.004, "cells": 6}, "formation_energy_ev_per_atom": {"mean": -3.595, "standard_error": 0.006, "cells": 6}, "reuss_lower_bound_on_youngs_modulus_gpa": 79.623, "neighbours": {"Al": {"O": {"number": 4.063, "median_distance_angstrom": 1.767}}, "La": {"O": {"number": 6.745, "median_distance_angstrom": 2.475}}, "O": {"Al": {"number": 0.711, "median_distance_angstrom": 1.767}, "La": {"number": 2.792, "median_distance_angstrom": 2.475}, "Zr": {"number": 0.344, "median_distance_angstrom": 2.113}}, "Zr": {"O": {"number": 5.905, "median_distance_angstrom": 2.113}}}, "spectrum": {"note": "Near and below the gap it includes the defect states that so fast a quench leaves.", "photon_energy_ev": [4.4, 4.9, 5.4, 5.9, 6.4, 6.9, 7.4, 7.9, 8.4], "epsilon_2": [0.0, 0.001, 0.045, 0.397, 1.379, 3.068, 4.257, 4.343, 4.259]}, "notes_on_the_results": {"remarks": ["HSE06's highest filled and lowest empty levels at Γ, which may be a defect's, lie 4.82, 5.07, 5.04, 5.22 eV apart in the cells. It puts the six levels on each side of the gap 1.12 eV further apart, on average, than r²SCAN does.", "Tauc's line is fitted to the cells' mean r²SCAN spectrum of independent electrons, raised by that much, where α is 30,000 to 200,000 cm⁻¹. α first reaches 10,000 cm⁻¹ at 5.55 eV and 100,000 cm⁻¹ at 6.20 eV.", "The cells' own indices are 1.970, 1.988, 1.979, 2.008, and those cells' mean density is 5.525 g/cm³."]}, "run_times": ["melt and quench on the learned potential PET-MAD-S 1.6 (with VASP's single points, to correct its pressure), 6 runs (97 to 102 atoms): 6,599 to 7,079 s each on 4 vCPUs (AMD EPYC).", "r²SCAN+rVV10 relaxation in VASP, 6 runs (97 to 102 atoms): 670 to 790 s each on 16 vCPUs (AMD EPYC).", "r²SCAN response to a field in VASP, 4 runs (97 to 102 atoms): 2,061 to 4,065 s each on 16 vCPUs (AMD EPYC, Intel Xeon).", "r²SCAN+rVV10 force constants in VASP, 4 runs (97 to 102 atoms): 757 to 1,688 s each on 16 vCPUs (AMD EPYC, Intel Xeon).", "r²SCAN+rVV10 elastic constants in VASP, 6 runs (97 to 102 atoms): 1,717 to 3,585 s each on 16 vCPUs (AMD EPYC).", "HSE06 levels in VASP, 4 runs (97 to 102 atoms): 372 to 579 s each on 16 vCPUs (AMD EPYC, Intel Xeon).", "r²SCAN optical spectrum in VASP, 4 runs (97 to 102 atoms): 1,369 to 2,041 s each on 16 vCPUs (AMD EPYC)."]}